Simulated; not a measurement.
{"formula": "CaAgGe2O6", "space_group": "C2/c", "property": "magnetic ground state among collinear orders", "method": {"name": "r²SCAN", "program": "dft", "known_error": "On insulators without a U in our tests, it told rightly whether a magnet has a net moment or is an antiferromagnet in 124 of 135, missed measured ordered moments by 0.4 μB on average, and gave an order to 9 of 22 that really have none. Its competing phases and elements may have used one too. Put on one zero, their energies agreed within 0.13 meV per atom in nine of ten, but about one magnetic run in fifty ended in another state."}, "notes": ["The moments are spins alone, and a site's is that within a sphere whose radius is about 0.4 of its atom's shortest bond.", "A label such as O1 counts that element's sites, in the structure's order."], "caution": "Some of these results are doubtful; see the notes after them.", "values": {"magnetic_order": "antiferromagnetic", "kind_of_order_is_decided_in_this_method": false, "net_moment_μB_per_formula_unit": 0.0, "site_moments_μB": {"Ag": [0.42, -0.42], "O1": [0.07, -0.07], "O2": [0.12, -0.12]}, "list_of_orders": [{"order": "the ground state's order (spins opposed in none of the Ag–Ag pairs at 5.13 Å, half at 5.24 Å and half at 7.15 Å)", "energy_meV_per_magnetic_atom": -0.9}, {"order": "spins opposed in half of the Ag–Ag pairs at 5.13 Å, none at 5.24 Å and half at 7.15 Å", "energy_meV_per_magnetic_atom": -0.6}, {"order": "spins opposed in half of the Ag–Ag pairs at 5.13 Å, half at 5.24 Å and none at 7.15 Å", "energy_meV_per_magnetic_atom": 0.0}, {"order": "parallel spins", "energy_meV_per_magnetic_atom": 0}, {"order": "spins opposed in all of the Ag–Ag pairs at 5.13 Å, none at 5.24 Å and all at 7.15 Å", "energy_meV_per_magnetic_atom": 0.3}]}, "structure": {"cell": {"a": 10.498, "b": 9.696, "c": 5.679, "beta": 108.54}, "sites": [["Ag", "4e", 0, 0.2271, 0.25], ["Ca", "4e", 0, 0.6016, 0.25], ["Ge", "8f", 0.2013, 0.0835, 0.7215], ["O", "8f", 0.1249, 0.4154, 0.1628], ["O", "8f", 0.1257, 0.2413, 0.6181], ["O", "8f", 0.1372, 0.0279, 0.9611]], "relaxed_in": "r²SCAN", "starting_structure": "a calculated one from the Alexandria database"}, "ground_state": {"method": "r²SCAN", "program": "dft", "energy_above_hull_meV_per_atom": 67}, "notes_on_the_results": {"notes": ["By their coarse meshes of k-points, the list's energies can be several meV off.", "The magnetic order is undecided, since the lowest states are too close to rank with confidence. One of them has a net moment of 1.0 μB per formula unit, and the values are for another. Spins are parallel out to 5.13 Å, and opposed in half of the Ag–Ag pairs at 5.24 Å and in all at 5.68 Å. The spins form alternating (1 1 −1) layers, 4.8 Å apart.", "This is the lowest state found from 11 collinear starts. The list's distances and energies, per Ag, are from rougher runs with fewer k-points, on the structure relaxed from parallel spins. With the full k-points, and relaxed only where that promised a gain, this state lies 0.9 meV per Ag below parallel spins. Relaxing this order promised next to no gain, so its structure is the one to which the parallel start relaxed. The gap depends on the order: in r²SCAN and on the same k-points, another state, with a net moment of 1.0 μB per formula unit, has a gap that is 0.15 eV narrower. The list leaves out further states, from 0.0 up.", "Without a U, the gap in r²SCAN of a compound with moments on an open d shell can be several times too narrow."]}}